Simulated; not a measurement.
{"formula": "Mo3S3I", "space_group": "R-3", "property": "surface energy and work function", "of": {"face": "(1 1 -2 0)", "termination": "S, with MoS at 1.24 Å beneath it as cut"}, "method": {"name": "r²SCAN on a slab", "program": "dft", "known_error": "In our r²SCAN tests, work functions were 0.2 eV too low on average and up to 0.7 (37 faces of 16 crystals), and five elements' mean surface energies within 21% of measurement; compounds' are untested."}, "notes": ["The surface stress is rough: in our test on one face of a metal, it went from 0.8 to 1.9 N/m with the mesh and the thickness.", "The cut isn't flat, but goes round some atoms.", "The cut breaks 6.7 Mo–S (2.56 Å) bonds per nm², for the two new faces together.", "The slab is bare and stoichiometric. A learned potential (PET-OMat) chose its cut and starting positions, from which r²SCAN relaxed it. A reconstruction may have been missed, and no other thickness was tried.", "The values leave out spin–orbit coupling."], "caution": "Some of these results are doubtful; see the notes after them.", "values": {"surface_energy_J_per_m2": 0.44, "work_function_eV": 5.39, "tensile_surface_stress_averaged_over_directions_N_per_m": -0.1, "outer_atoms_move_out_from_slab_middle_A": {"S": -0.01}}, "structure": {"cell": {"a": 9.816, "c": 10.514}, "sites": [["Mo", "18f", 0.0107, 0.1652, 0.3975], ["S", "18f", 0.0341, 0.392, 0.2616], ["I", "6c", 0, 0, 0.1775]], "relaxed_in": "r²SCAN", "starting_structure": "a calculated one from the Materials Cloud three-dimensional crystals database, as copied in the data set Massive Atomic Diversity", "slab": {"atoms": 42, "thickness_A": 14.7, "surface_cell": {"a": 6.66, "b": 9.01, "gamma": 97.2}}}, "ground_state": {"method": "r²SCAN", "program": "dft", "energy_above_hull_meV_per_atom": 14, "magnetic_order": "ferromagnetic", "kind_of_order_is_decided_in_this_method": false}, "notes_on_the_results": {"notes": ["The slab loses the crystal's weak moments, of up to 0.13 μB, so its energy is counted from the crystal without them. A run can lose moments even where they would lower its energy, so a slab with moments may be lower.", "The remaining notes are on the crystal's structure and ground state.", "The magnetic order is undecided, since the lowest states are too close to rank with confidence. DFT often gives a metal weak moments that the real one lacks, so this one's may not be real."]}, "run_times": {"this_property": ["The learned potential PET-OMat, first guess at the structure, which DFT may not use (14 atoms): 7 s on 4 vCPUs (AMD EPYC).", "The learned potential PET-OMat, screening and relaxations of candidate slabs, 3 runs (at most 96 atoms): from 83 s (1 face) to 5.7 min (15 faces) on 16 vCPUs, summing to 9.3 min.", "r²SCAN relaxation in a fixed cell, 5 runs (spin-polarised, cell with vacuum): from 8.4 min (42 atoms, 24 k-points, 12 steps) to 27 min (42 atoms, 24 k-points, 17 steps) on 16 vCPUs (Intel Xeon), summing to 77 min.", "r²SCAN single point, 11 runs: from 29 s (28 atoms, 81 k-points, cell with vacuum) to 4.9 min (14 atoms, 810 k-points, spin-polarised) on 16 vCPUs, summing to 24 min.", "Together these used 30 vCPU-hours.", "These runs were for 3 cuts of its faces together."]}}